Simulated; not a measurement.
{"formula": "TiSe2", "space_group": "P-3m1", "property": "relaxed structure and ground state", "method": {"name": "vdW-DF2", "program": "VASP 6.6.1", "in_general": "The crystal is relaxed with density functional theory in VASP, a plane-wave PAW code, using vdW-DF2, a nonlocal van der Waals functional, with spin. DFT starts from a learned potential's guess (PET-MAD or PET-OMat) where that lies near the starting structure, and from the starting structure too where the guess goes far. A few collinear magnetic orders are tried wherever a moment survives, and the relaxation keeps the starting symmetry unless such an order lowers it. All this is at 0 K, for perfectly ordered crystals, without zero-point energy, spin–orbit coupling or a Hubbard U. VASP gives the energies, forces and stresses, and our own optimiser moves the atoms and the cell, with the stress corrected for the finite cutoff."}, "values": {"volume_Å3_per_atom": 24.92, "density_g_per_cm3": 4.57, "formation_energy_eV_per_atom": -1.113, "band_gap_eV": 0.0, "magnetic_order": "none"}, "structure": {"cell": {"a": 3.682, "c": 6.366}, "sites": [["Ti", "1a", 0, 0, 0], ["Se", "2d", "1/3", "2/3", 0.2423]], "relaxed_in": "vdW-DF2", "starting_structure": "a measured one from the Crystallography Open Database", "before_relaxation": {"space_group": "P-3m1", "cell": {"a": 3.548, "c": 5.998}, "sites": [["Ti", "1a", 0, 0, 0], ["Se", "2d", "1/3", "2/3", 0.25]]}}, "measured": ["Measured at an unlisted temperature: a = 3.548 Å and c = 5.998 Å (Angewandte Chemie (German Edition) 60, 68, 1948; COD 1537860). The relaxed volume is 14.3% larger. In the measured cell, the relaxed fractional coordinates put every atom within 0.05 Å of its measured place."], "notes_on_the_results": {"notes": ["Relaxed TiSe₂: space group P-3m1, 3 atoms in the primitive cell, 24.92 Å³ per atom, 4.57 g/cm³", "Neighbours: Ti has 6 Se at 2.63 Å [TiSe₆ octahedron]. Se has 3 Ti at 2.63 Å. The shortest Ti–Ti distance is 3.68 Å.", "The strongest bonds, judged by their lengths, form layers, and the shortest contact between those is Se–Se at 3.91 Å.", "Formation energy: −1.113 eV per atom, from hcp Ti (space group P6_3/mmc) and trigonal Se (space group P3_121).", "Magnetism: no moments. No lower state came from starting with parallel spins. The first, coarse run had moments, which died in the relaxation.", "Band gap (vdW-DF2): none, as the valence and conduction bands overlap, by at least 0.21 eV. The density of states at the Fermi level, averaged over about 0.1 eV, is 0.18 per eV per atom."]}, "run_times": {"this_calculation": ["VASP, vdW-DF2 single point, 3 runs (3 atoms, light settings): from 26 s (75 k-points, spin-polarised) to 37 s (375 k-points, spin-polarised) on 16 vCPUs, summing to 92 s.", "The learned potential PET-OMat, finite-difference Hessian to precondition DFT's relaxation, 3 runs (3 atoms): 12 to 13 s each on 4 vCPUs (AMD EPYC), summing to 37 s.", "VASP, vdW-DF2 relaxation, 3 runs (3 atoms): from 2.3 min (320 k-points, spin-polarised, 5 steps) to 3.5 min (1,944 k-points, 4 steps) on 16 vCPUs, summing to 8.2 min.", "VASP, vdW-DF2 single point with band energies (3 atoms, 648 k-points, bands at 854 k-points): 87 s on 16 vCPUs (AMD EPYC).", "Together these used 3.0 vCPU-hours."]}}